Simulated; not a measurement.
{"formula": "Sr2AmNbO6", "space_group": "P2_1/c", "property": "electric field gradients and quadrupole couplings", "method": {"name": "r²SCAN", "program": "dft", "known_error": "In our tests on 74 crystals, none a known magnet or with a U, 83 quadrupole couplings lay typically 10% from the measured ones, but small ones can be far off, and in four salts with nearly degenerate d orbitals Fe's Mössbauer splittings were mostly 1.6 to 3 times too large."}, "notes": ["The gradients are for atoms at rest. Vzz is the tensor's principal value of largest size. A coupling is the size of eQVzz/h, for the isotope's tabulated quadrupole moment Q (Stone, IAEA, INDC(NDS)-0833, 2021). A site's number counts its element's sites in the structure's order.", "Spin–orbit coupling is left out, which can move the gradients at and beside Am. In our tests it moved some heavy elements' by next to nothing, and Bi's in Bi₂Se₃ by over half.", "The gradients are those of the magnetic state, whose order, uneven filling of the orbitals or slight distortion can give a site a gradient or an asymmetry that the structure's symmetry forbids. Where it makes a site's atoms differ, the largest is given. An NQR line leaves out the hyperfine field of that order, which would split it.", "The remaining notes are on the crystal's structure and ground state.", "Nearly all the compounds of Am from which the hull is built are copies of like elements' compounds, so a missing competing phase is likelier than usual.", "A partly filled 5f shell has several states in r²SCAN, and a calculation can end in one that is up to 0.1 eV per atom above the lowest, with another gap and another ranking of the magnetic orders. In our tests against measurement, r²SCAN bound trivalent americium too weakly, by about 0.8 eV for each Am atom, and tetravalent by 0.4. So it can make americium divalent where it really isn't.", "The ground state's moments on americium are the spins alone, without the orbital moments that spin–orbit coupling brings. In trivalent americium, the usual kind, the orbital moment cancels the spin, so americium may really have no moment.", "r²SCAN puts the filled 5f levels of americium too high and the empty ones too low, so the real gap may be much wider than r²SCAN's, as it was by 1.5 to 2 eV in our tests of three dioxides.", "The ground state's two gaps alone don't show whether spin–orbit coupling has inverted the bands.", "With spin–orbit coupling a gap in r²SCAN is usually too narrow, unless the bands are inverted, so it needn't be nearer the real one than the gap without.", "r²SCAN can choose the wrong magnetic order, or give one to a crystal that really has none."], "caution": "Some of these results are doubtful; see the notes after them.", "structure": {"cell": {"a": 5.875, "b": 5.987, "c": 10.15, "beta": 125.04}, "sites": [["Sr", "4e", 0.2594, 0.0425, 0.7484], ["Am", "2a", 0, 0, 0], ["Nb", "2d", 0.5, 0, 0.5], ["O", "4e", 0.1765, 0.0385, 0.2695], ["O", "4e", 0.271, 0.6909, 0.0436], ["O", "4e", 0.3714, 0.2285, 0.0567]], "relaxed_in": "r²SCAN", "starting_structure": "a guess, made by putting other elements into another crystal's structure, with its cell estimated from like compounds, by learned potentials and a fit to DFT's volumes"}, "values": {"sites": {"Sr": {"Vzz_1e21_V_per_m2": -5.23, "asymmetry": 0.2, "isotope": "87Sr", "quadrupole_coupling_size_MHz": 38.6, "highest_NQR_line_MHz": 6.41}, "Am": {"Vzz_1e21_V_per_m2": null}, "Nb": {"Vzz_1e21_V_per_m2": 1.73, "asymmetry": 0.87, "Vzz_axis": "at 73° to its shortest bond (to O)", "isotope": "93Nb", "quadrupole_coupling_size_MHz": 13.4, "highest_NQR_line_MHz": 2.09}, "O1": {"Vzz_1e21_V_per_m2": -0.64, "asymmetry": 0.84, "isotope": "17O", "quadrupole_coupling_size_MHz": 0.394, "highest_NQR_line_MHz": 0.107}, "O2": {"Vzz_1e21_V_per_m2": 0.98, "asymmetry": 0.41, "isotope": "17O", "quadrupole_coupling_size_MHz": 0.608, "highest_NQR_line_MHz": 0.177}, "O3": {"Vzz_1e21_V_per_m2": -1.13, "asymmetry": 0.61, "isotope": "17O", "quadrupole_coupling_size_MHz": 0.697, "highest_NQR_line_MHz": 0.197}}}, "ground_state": {"method": "r²SCAN", "program": "dft", "energy_above_hull_meV_per_atom": 10, "magnetic_order": "ferromagnetic", "kind_of_order_is_decided_in_this_method": false}, "notes_on_the_results": {"notes": ["In 10²¹ V/m², Vzz comes out as +17.4 (asymmetry 0.32) at Am. That isn't given as a value, since the f shell may be partly filled, and this calculation can't be relied on for which of its orbitals are filled.", "By Löwdin's projections, Nb's d orbitals hold 3.04 electrons, and dxy + dx²−y² − (dxz + dyz)/2 − dz² is +0.02, with z along the axis of Vzz. These counts move charge from anions to cations, so they compare only between sites with like neighbours, and to about 0.03 electron. A positive imbalance makes Vzz more positive, but uneven p orbitals, which aren't counted, often outweigh it.", "Where the asymmetry is near 1, Vzz's sign and axis say little.", "The remaining notes are on the crystal's structure and ground state.", "The magnetic order is undecided, since the lowest states are too close to rank with confidence.", "The gap depends on the order: in r²SCAN and on the same k-points, another state, with opposed spins and no net moment, has a gap that is 0.07 eV wider."]}, "run_times": {"this_property": ["r²SCAN single point with electric field gradients (20 atoms, 192 k-points, spin-polarised): 60 s on 16 vCPUs (Intel Xeon).", "r²SCAN single point (20 atoms, 192 k-points, spin-polarised): 1.9 min on 16 vCPUs (Intel Xeon).", "Together these used 47 vCPU-minutes."]}}